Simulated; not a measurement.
{"formula": "AlAsS4", "space_group": "P222", "property": "electric field gradients and quadrupole couplings", "method": {"name": "r²SCAN+rVV10", "program": "dft", "known_error": "In our tests on 74 crystals, 83 quadrupole couplings of various elements lay typically 10% from the measured ones, and within 25% four times in five, though small ones can be far off."}, "notes": ["The gradients are for atoms at rest. Vzz is the tensor's principal value of largest size. A coupling is the size of eQVzz/h, for the isotope's tabulated quadrupole moment Q (Stone, IAEA, INDC(NDS)-0833, 2021). A site's number counts its element's sites in the structure's order.", "The remaining notes are on the crystal's structure and ground state.", "The gap in r²SCAN+rVV10 is typically 20 to 30% too narrow, by our tests."], "caution": "Some of these results are doubtful; see the notes after them.", "values": {"sites": {"Al1": {"Vzz_1e21_V_per_m2": -1.18, "asymmetry": 0.91, "isotope": "27Al", "quadrupole_coupling_size_MHz": 4.18, "highest_NQR_line_MHz": 1.12}, "Al2": {"Vzz_1e21_V_per_m2": -1.21, "asymmetry": 0.69, "isotope": "27Al", "quadrupole_coupling_size_MHz": 4.29, "highest_NQR_line_MHz": 1.19}, "As1": {"Vzz_1e21_V_per_m2": -1.03, "asymmetry": 0.47, "Vzz_axis": "along b", "isotope": "75As", "quadrupole_coupling_size_MHz": 7.76, "highest_NQR_line_MHz": 4.02}, "As2": {"Vzz_1e21_V_per_m2": 0.42, "asymmetry": 0.6, "Vzz_axis": "along b", "isotope": "75As", "quadrupole_coupling_size_MHz": 3.18, "highest_NQR_line_MHz": 1.68}, "S1": {"Vzz_1e21_V_per_m2": 21.1, "asymmetry": 0.39, "isotope": "33S", "quadrupole_coupling_size_MHz": 35.4, "highest_NQR_line_MHz": 18.1}, "S2": {"Vzz_1e21_V_per_m2": 20.8, "asymmetry": 0.49, "isotope": "33S", "quadrupole_coupling_size_MHz": 34.9, "highest_NQR_line_MHz": 18.2}}}, "structure": {"cell": {"a": 5.842, "b": 5.842, "c": 9.008}, "sites": [["Al", "1a", 0, 0, 0], ["Al", "1g", 0, 0.5, 0.5], ["As", "1b", 0.5, 0, 0], ["As", "1d", 0, 0, 0.5], ["S", "4u", 0.211, 0.2409, 0.374], ["S", "4u", 0.2609, 0.2154, 0.8768]], "relaxed_in": "r²SCAN+rVV10", "starting_structure": "a calculated one from the Alexandria database"}, "ground_state": {"method": "r²SCAN+rVV10", "program": "dft", "energy_above_hull_meV_per_atom": 106, "magnetic_order": "none"}, "notes_on_the_results": {"notes": ["By Löwdin's projections, As1's p orbital along the axis of Vzz holds 0.91 electrons, and the two across it 0.90 each on average; As2's p orbital along the axis of Vzz holds 0.87 electrons, and the two across it 0.92 each on average. These counts move charge from anions to cations, so they compare only between sites with like neighbours, and to about 0.03 electron. In our tests an imbalance of under 0.2 electron followed the gradient poorly.", "Where the asymmetry is near 1, Vzz's sign and axis say little.", "The remaining notes are on the crystal's structure and ground state.", "The crystal's relaxation moved far from the starting structure.", "Another structure of this formula, one built by analogy with a form of AlPS₄, in space group P-42c, lies 19 meV per atom below the crystal."]}, "run_times": {"this_property": ["r²SCAN+rVV10 single point with electric field gradients (12 atoms, 150 k-points): 21 s on 4 vCPUs (AMD EPYC).", "r²SCAN+rVV10 single point (12 atoms, 150 k-points): 33 s on 4 vCPUs (AMD EPYC).", "Together these used 3.6 vCPU-minutes."]}}